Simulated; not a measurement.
{"formula": "Fe3PtAs4", "space_group": "Pm", "property": "relaxed structure and formation energy", "method": {"name": "r²SCAN", "program": "dft", "known_error": "On magnetic metals in our tests, it missed measured formation enthalpies by 0.08 eV per atom and volumes by 2% on average. Its competing phases and elements may have used any of our builds. Put on one zero, their energies agreed within 0.13 meV per atom in nine of ten, but about one magnetic run in fifty ended in another state."}, "notes": ["A learned potential took the relaxation's first steps, and DFT finished it. No distortion of lower symmetry was looked for, except any that an order of spins or orbitals brings, so the crystal may be unstable against one.", "The values with spin–orbit coupling rest on a further run, with no atom moved and the spins started along c. All the others leave it out.", "The hull is built from a list of measured and predicted phases of these elements, in the same method. Most of those were relaxed by a learned potential and then loosely by DFT, which in a few left the potential's cell as it was.", "In our tests the cohesive energies of 22 transition metals missed by 0.4 eV per atom on average, and a compound carries its elements' errors in proportion.", "The states at the Fermi level are averaged over about 0.1 eV.", "A label such as Fe1 counts that element's sites, in the structure's order.", "Our list of phases has no other structure of this formula, so none was compared.", "r²SCAN puts the magnetic metals Cr, Fe and Co too low in energy beside many of their compounds, so one that has been made can seem unstable, most of all where that element is among its competing phases. In our tests, the formation energies of CoSb, Co₂P, Zr₂Co, HfCo₂, FeGe, FeSi and Cr₃Si lay about 0.1 to 0.2 eV per atom above measured ones, but those of Pt's alloys with Cr or Fe (CrPt₃, FePt, FePt₃ and Fe₃Pt) lay about as far below.", "r²SCAN can give a metal moments that are too large, or that the real one lacks, and can choose the wrong order."], "caution": "Some of these results are doubtful; see the notes after them.", "values": {"formation_energy_eV_per_atom": -0.111, "energy_above_hull_meV_per_atom": 166, "cohesive_energy_eV_per_atom": 4.01, "band_gap_eV": 0.0, "states_at_fermi_level_per_eV_per_atom": 0.44, "unenhanced_sommerfeld_coefficient_mJ_per_K2_per_mol_of_atoms": 1.03, "density_g_per_cm3": 8.96, "volume_Å3_per_atom": 15.35, "magnetic_order": "ferrimagnetic", "kind_of_order_is_decided_in_this_method": false, "net_moment_μB_per_formula_unit": 2.22, "formation_energy_with_spin_orbit_eV_per_atom": -0.105, "band_gap_with_spin_orbit_eV": 0.0, "states_at_fermi_level_with_spin_orbit_per_eV_per_atom": 0.44, "dimensions_of_bonding": 3, "is_polar": true, "nearest_neighbours_Å": {"Fe–As": 2.35, "Pt–As": 2.51}, "neighbours": {"Fe1 and Fe3": "6 As at 2.38 to 2.68 Å, 2 Fe at 2.85 to 3.00 Å and 2 Pt at 2.85 to 3.09 Å [FeAs₆ octahedron, uneven bonds, angles 69 to 106°]", "Fe2": "6 As at 2.35 to 2.54 Å and 4 Fe (2 at 2.85 and 2 at 3.00 Å) [FeAs₆ octahedron, angles 72 to 104°]", "Pt": "6 As at 2.51 to 2.64 Å and 4 Fe (1 at 2.85, 1 at 2.86 and 2 at 3.09 Å) [PtAs₆ octahedron, angles 73 to 102°]", "As1": "4 Fe (1 at 2.45, 1 at 2.54 and 2 at 2.56 Å), 2 Pt at 2.58 Å and 2 As at 2.96 Å", "As2": "4 Fe (1 at 2.35, 2 at 2.49 and 1 at 2.58 Å) and 2 Pt at 2.55 Å", "As3": "5 Fe (1 at 2.38, 2 at 2.46 and 2 at 2.52 Å) and 1 Pt at 2.64 Å", "As4": "5 Fe (2 at 2.51, 2 at 2.52 and 1 at 2.68 Å), 1 Pt at 2.51 Å and 2 As at 2.96 Å"}, "shortest_distances_of_other_pairs_Å": {"Pt–Pt": 3.55}, "lowest_mixture_of_other_formulas": [{"formula": "FeAs", "space_group": "Pnma", "share_of_atoms": 0.481, "formation_energy_eV_per_atom": -0.105, "structure_is_from": "the Materials Project"}, {"formula": "PtAs2", "space_group": "Pa-3", "share_of_atoms": 0.375, "formation_energy_eV_per_atom": -0.592, "structure_is_from": "the Materials Project"}, {"formula": "Fe14As", "space_group": "P-1", "share_of_atoms": 0.144, "formation_energy_eV_per_atom": -0.029, "structure_is_from": "our own calculations"}], "energy_above_that_mixture_meV_per_atom": 166}, "structure": {"cell": {"a": 5.556, "b": 3.549, "c": 6.228, "beta": 89.74}, "sites": [["Fe", "1a", 0, 0, 0], ["Fe", "1a", 0.4997, 0, 0.898], ["Fe", "1b", 0.5133, 0.5, 0.5098], ["Pt", "1b", 0.0143, 0.5, 0.4061], ["As", "1a", 0.3165, 0, 0.2715], ["As", "1a", 0.7971, 0, 0.6289], ["As", "1b", 0.2189, 0.5, 0.788], ["As", "1b", 0.7046, 0.5, 0.1145]], "relaxed_in": "r²SCAN", "before_relaxation": {"source": "a guess, made by putting other elements into another crystal's structure, and relaxing or resizing it with learned potentials", "space_group": "Pm", "cell": {"a": 5.554, "b": 3.583, "c": 6.21, "beta": 90.25}, "sites": [["Fe", "1a", 0, 0, 0], ["Fe", "1a", 0.4958, 0, 0.9145], ["Fe", "1b", 0.5095, 0.5, 0.5143], ["Pt", "1b", 0.0128, 0.5, 0.4164], ["As", "1a", 0.3118, 0, 0.2863], ["As", "1a", 0.7915, 0, 0.6375], ["As", "1b", 0.2133, 0.5, 0.7985], ["As", "1b", 0.7041, 0.5, 0.1228]]}}, "notes_on_the_results": {"notes": ["Through its 6 As, Fe1 shares faces with 2 Fe, edges with 2 Fe and 4 Pt, and corners with 12 Fe (Fe–As–Fe 121 to 135°). Through its 6 As, Fe2 shares faces with 2 Fe, edges with 6 Fe, and corners with 4 Fe (Fe–As–Fe 130 to 132°) and 8 Pt. Through its 6 As, Fe3 shares faces with 2 Pt, edges with 6 Fe, and corners with 8 Fe (Fe–As–Fe 121 to 135°) and 4 Pt. Through its 6 As, Pt shares faces with 2 Fe, edges with 4 Fe and 2 Pt, and corners with 12 Fe.", "The formation energy is relative to ferromagnetic bcc Fe, fcc Pt and black As (not its usual form).", "The relaxed crystal is itself among the listed phases, one built by analogy with a form of Fe₃NiAs₄.", "The magnetic order is undecided, since the lowest states are too close to rank with confidence.", "Against the structure on which the magnetic orders were first compared, the lowest one's relaxation strains the crystal by up to 1.7% and shifts atoms by up to 0.08 Å."]}, "run_times": {"relaxation_and_ground_state": ["The learned potential PET-OMat, first guess at the structure, which DFT may not use (8 atoms): 15 s on 4 vCPUs (AMD EPYC).", "r²SCAN single point (8 atoms, 90 k-points, spin-polarised): 3.4 min on 4 vCPUs (AMD EPYC).", "r²SCAN relaxation, 5 runs: from 20 s (8 atoms, 320 k-points, 8 steps) to 84 s (16 atoms, 180 k-points, spin-polarised, 8 steps) on 16 vCPUs (AMD EPYC), summing to 3.4 min.", "r²SCAN single point (8 atoms, 360 k-points, light settings): 17 s on 4 vCPUs (AMD EPYC).", "r²SCAN single point, 35 runs (spin-polarised): from 10 s (8 atoms, 320 k-points, light settings) to 71 s (16 atoms, 196 k-points, light settings) on 16 vCPUs, summing to 17 min.", "r²SCAN single point with band energies (8 atoms, 672 k-points, bands at 486 k-points, spin-polarised): 56 s on 16 vCPUs (AMD EPYC).", "r²SCAN single point with density of states (8 atoms, 160 k-points, 1,280-point k-mesh for the density of states, spin-polarised): 34 s on 16 vCPUs (AMD EPYC).", "r²SCAN+SOC single point with density of states (8 atoms, 160 k-points, 1,280-point k-mesh for the density of states): 71 s on 16 vCPUs (AMD EPYC).", "Together these used 6.4 vCPU-hours."]}}